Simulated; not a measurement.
{"reaction": "ZrH4 → ZrH3 + H", "what": "Loss of H from zirconium tetrahydride as a radical, in the gas", "about": "Each species is calculated as one uncharged molecule in vacuum, in its lowest form found, whatever its form in a real solid, liquid or vapour. Molecules are chosen to fill series, and some have never been made.", "series": ["Loss of H from MH4 as a radical, in the gas", "Loss of X from ZrX4 as a radical, in the gas", "Loss of H from ZrH3Z as a radical, in the gas", "Loss of H from ZrHZ3 as a radical, in the gas", "Loss of H from ZrHₙCp₄₋ₙ as a radical, in the gas", "Loss of H from ZrHₙ as a radical, in the gas"], "method": {"program": "The DFT code, in Gaussian basis sets, with all electrons and scalar relativity (X2C).", "structures": "Shapes, conformers and spins were searched with the learned potential OrbMol-v2. The lowest few of each spin were then relaxed in PBE0-D3(BJ), which also gave the harmonic vibrations. That used x2c-TZVPPall on C and H, and the energies' basis on other atoms.", "energies": "Single points on those structures, each with a search for lower electronic states, in x2c-TZVPPall (quadruple zeta from K on) with added diffuse functions, and with no counterpoise correction. Open shells are unrestricted, and so is a singlet where that lowers it. Each species has the spin that is lowest in ωB97M-V, which is the main method. ωB97M(2) is a double hybrid. Its second-order term can fail badly for a partly filled d shell, above all in the first row.", "CCSD(T)": "On restricted Hartree–Fock orbitals, in x2c-TZVPPall, plus MP2's change on going to x2c-QZVPPall with added diffuse functions. Hf to Hg instead have cc-pwCVTZ-PP and cc-pwCVQZ-PP, with core potentials. The valence is correlated, with any shells just under it, and the rest is frozen. It isn't extrapolated to a complete basis.", "thermal_terms": "An ideal gas at 1 bar, of rigid rotors with PBE0-D3(BJ)'s unscaled harmonic vibrations. The entropy of modes under about 100 cm⁻¹ is damped by Grimme's formula. Only one conformer counts, so entropies and free energies of floppy molecules are rough. All the methods share these terms, and the spin–orbit shift.", "charges_and_bond_orders": "Intrinsic charges and spin populations come from the DFT code's own form of intrinsic atomic orbitals, and bond orders are Wiberg–Mayer indices in similar orbitals.", "spin_orbit_coupling": "Its shift is that of self-consistent two-component PBE0, in a triple-zeta basis with spin–orbit core potentials on heavy atoms. A light degenerate radical has its first-order lowering instead, and a free F, Cl or Br atom has its hydride's shift plus that lowering (an atom's from the DFT code's built-in PBE atom)."}, "check_against_measurements": "This reaction counts as unchecked, as the check had too few cases like it. On 30 measured transition metals' bond enthalpies (nearly all to F, Cl or methyl, and none of them to Zr or Hf), ωB97M-V is off by a mean of 18 kJ/mol (4.8%), and passes the marks that were set beforehand.", "check_of_the_search": "Of 139 random reactions that were searched again, with 2.5 times the effort and other random starts, 0 of 263 species and 2 of 32 saddles came out over 4 kJ/mol lower. The largest fall in a barrier was 41 kJ/mol (13%). The reaction enthalpies moved by a mean of 0.1 kJ/mol (0.04%). That leaves out 1 whose repeat hadn't ended.", "products_less_reactants": {"enthalpy_at_298_K_kJ_per_mol": {"ωB97M-V": 304.5, "PBE0-D3(BJ)": 291.1, "r²SCAN-D4": 295.1, "ωB97M(2)": 300.3, "CCSD(T)": 306.7}, "agreement": "The 5 values agree on its sign. They span 16 kJ/mol, or 5% of ωB97M-V's.", "its_parts_kJ_per_mol": {"ωB97M-V electronic energy": 317.4, "spin–orbit shift": -0.2, "PBE0-D3(BJ) zero-point energy": -18.3, "heating to 298 K": 5.7}, "PBE0-D3(BJ)_entropy_at_298_K_J_per_mol_K": 127, "ωB97M-V_Gibbs_energy_at_1_bar_kJ_per_mol": {"298 K": 267, "500 K": 241, "700 K": 214}, "D3(BJ)_dispersion's_part_of_PBE0's_value_kJ_per_mol": 1.2}, "the_broken_bond_in_PBE0-D3(BJ)": {"ligand": "H", "distances_Å": {"Zr–H": 1.843}, "bond_order": 0.91, "relaxed_force_constant_N_per_m": 167, "ligand's_intrinsic_charge_e": -0.32, "ligand's_Bader_charge_e": -0.55, "electronic_energy_to_part_the_unrelaxed_fragments_kJ_per_mol": 309, "their_relaxation_afterwards_kJ_per_mol": {"the rest": -5, "the ligand": 0}}, "ceilings_on_the_rate": {"method": "A rough ceiling, as no path was searched: the equilibrium constant, times the rate at which the two products would rejoin if every collision of hard spheres 5 Å across did so, and at most kT/h. A barrier to rejoining, a change of spin or the need to line up makes the real rate lower, perhaps by powers of ten. It's the forward rate alone, in the high-pressure limit, so a small molecule at a reactor's pressure can be far slower, and a surface far faster. The rates aren't checked against measurements, and an error of 10 kJ/mol changes one 8-fold at 300 °C. The methods share their entropies, whose error can be tenfold too, and isn't in the spread.", "200 °C": {"log10_of_the_rate_per_s": {"ωB97M-V": -16.4, "PBE0-D3(BJ)": -14.9, "r²SCAN-D4": -15.3, "ωB97M(2)": -15.9, "CCSD(T)": -16.6}, "spread_across_methods_in_powers_of_ten": 1.7, "in_ωB97M-V": {"set_by": "the products' parting", "ΔH_kJ_per_mol": 306, "log10_of_the_prefactor_of_exp(−ΔH/RT)_per_s": 17.4}}, "300 °C": {"log10_of_the_rate_per_s": {"ωB97M-V": -10.5, "PBE0-D3(BJ)": -9.3, "r²SCAN-D4": -9.7, "ωB97M(2)": -10.1, "CCSD(T)": -10.7}, "spread_across_methods_in_powers_of_ten": 1.4, "in_ωB97M-V": {"set_by": "the products' parting", "ΔH_kJ_per_mol": 307, "log10_of_the_prefactor_of_exp(−ΔH/RT)_per_s": 17.4}}, "400 °C": {"log10_of_the_rate_per_s": {"ωB97M-V": -6.4, "PBE0-D3(BJ)": -5.4, "r²SCAN-D4": -5.7, "ωB97M(2)": -6.1, "CCSD(T)": -6.6}, "spread_across_methods_in_powers_of_ten": 1.2, "in_ωB97M-V": {"set_by": "the products' parting", "ΔH_kJ_per_mol": 307, "log10_of_the_prefactor_of_exp(−ΔH/RT)_per_s": 17.4}}}, "species": [{"species": "ZrH4", "name": "zirconium tetrahydride", "formula": "H4Zr", "spin": "singlet", "starts_relaxed": {"by the learned potential": 16, "by DFT, until clearly higher": 3}, "in_PBE0-D3(BJ)": {"bonds_to_the_centre": [{"ligand": "H", "count": 4, "distances_Å": {"Zr–H": 1.843}, "bond_order": 0.91, "relaxed_force_constant_N_per_m": 167, "ligand's_intrinsic_charge_e": -0.32}], "angles_degrees": {"H–Zr–H": [109, 110]}, "centre's_charge_e": {"intrinsic": 1.27, "Bader": 2.18}, "dipole_moment_D": 0.0, "highest_filled_level_eV": -8.51, "orbital_gap_eV": 6.09, "zero_point_energy_kJ_per_mol": 57.4, "entropy_at_298_K_J_per_mol_K": 232, "strongest_harmonic_infrared_bands_[cm⁻¹,km/mol]": [[531, 657], [1674, 1699]], "atoms_Å": "Zr 0.000 0.000 0.000; H 1.346 -1.007 -0.757; H 0.553 1.752 0.150; H -0.395 -0.665 1.673; H -1.502 -0.082 -1.065"}}, {"species": "ZrH3", "name": "zirconium trihydride", "formula": "H3Zr", "spin": "doublet", "⟨S²⟩_in_ωB97M-V": 0.752, "starts_relaxed": {"by the learned potential": 16, "by DFT, until clearly higher": 5}, "in_PBE0-D3(BJ)": {"bonds_to_the_centre": [{"ligand": "H", "count": 3, "distances_Å": {"Zr–H": 1.856}, "bond_order": 0.89, "relaxed_force_constant_N_per_m": 157, "ligand's_intrinsic_charge_e": -0.34}], "angles_degrees": {"H–Zr–H": [117]}, "centre's_charge_e": {"intrinsic": 1.02, "Bader": 1.71}, "centre's_intrinsic_spin_population": 1.06, "dipole_moment_D": 1.41, "highest_filled_level_eV": -5.52, "orbital_gap_eV": 3.26, "zero_point_energy_kJ_per_mol": 39.1, "entropy_at_298_K_J_per_mol_K": 244, "strongest_harmonic_infrared_bands_[cm⁻¹,km/mol]": [[274, 201], [662, 150], [1634, 1231], [1666, 45]], "atoms_Å": "Zr 0.000 0.000 0.000; H 0.516 0.727 -1.627; H 1.363 -0.535 1.140; H -1.534 -1.045 -0.008"}}, {"species": "H", "name": "hydrogen atom", "formula": "H", "smiles": "[H]", "spin": "doublet", "⟨S²⟩_in_ωB97M-V": 0.75}], "run_times": ["search over shapes, conformers and spins, with the learned potential OrbMol-v2, 2 runs (4 to 5 atoms): 15 to 21 s each on 4 vCPUs (AMD EPYC).", "PBE0-D3(BJ) relaxations and vibrations, in the DFT code, 3 runs (1 to 5 atoms): 4 to 188 s each on 4 vCPUs (AMD EPYC, Intel Xeon).", "single points in four functionals, with PBE0's charges and bond orders, in the DFT code, 3 runs (1 to 5 atoms): 7 to 77 s each on 4 vCPUs (AMD EPYC, Intel Xeon).", "PBE0 single points without and with spin–orbit coupling, in the DFT code, 3 runs (1 to 5 atoms): 3 to 33 s each on 4 vCPUs (AMD EPYC).", "CCSD(T) in a triple-zeta basis, and MP2 in a quadruple-zeta one, in the DFT code, 3 runs (1 to 5 atoms): 2 to 80 s each on 4 vCPUs (AMD EPYC).", "PBE0-D3(BJ) single points of the two unrelaxed fragments, in the DFT code (4 atoms): 12 s on 4 vCPUs (AMD EPYC)."]}